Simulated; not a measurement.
{"formula": "YbAgGe", "space_group": "P-62m", "property": "relaxed structure and formation energy", "method": {"name": "r²SCAN", "program": "our DFT code", "known_error": "On alloys and other crystals with few anions or none in our tests, it missed measured formation enthalpies by 0.05 eV per atom and volumes by 1.5% on average."}, "notes": ["A learned potential took the relaxation's first steps, and DFT finished it. No distortion of lower symmetry was looked for, except any that an order of spins or orbitals brings, so the crystal may be unstable against one.", "The values with spin–orbit coupling rest on a further run, with no atom moved and the spins started along c. All the others leave it out. In our tests on six compounds, our DFT code and VASP differed by 0.01 eV per atom on average in the coupling's effect on the formation energy.", "The hull is built from a list of measured and predicted phases of these elements, in the same method. Most of those were relaxed by a learned potential and then loosely by DFT, which in a few left the potential's cell as it was.", "In our tests the cohesive energies of 22 transition metals missed by 0.4 eV per atom on average, and a compound carries its elements' errors in proportion.", "The states at the Fermi level are averaged over about 0.1 eV.", "A label such as Ge1 counts that element's sites, in the structure's order.", "The formation energy is relative to fcc Yb, fcc Ag and diamond Ge.", "r²SCAN binds trivalent Yb too weakly, by about 0.6 eV for each Yb atom beyond its usual error, and divalent YbCl₂ by 0.4, in our tests against measurement. It also puts Yb's filled 4f levels too high, which narrows the gap of a compound of divalent Yb or closes it."], "caution": "Some of these results are doubtful; see the notes after them.", "values": {"formation_energy_eV_per_atom": -0.567, "energy_above_hull_meV_per_atom": 0, "cohesive_energy_eV_per_atom": 3.49, "band_gap_eV": 0.0, "states_at_fermi_level_per_eV_per_atom": 1.73, "unenhanced_sommerfeld_coefficient_mJ_per_K2_per_mol_of_atoms": 4.07, "density_g_per_cm3": 9.49, "volume_Å3_per_atom": 20.61, "magnetic_order": "ferromagnetic", "kind_of_order_is_decided_in_this_method": false, "net_moment_μB_per_formula_unit": 0.42, "formation_energy_with_spin_orbit_eV_per_atom": -0.59, "band_gap_with_spin_orbit_eV": 0.0, "states_at_fermi_level_with_spin_orbit_per_eV_per_atom": 2.12, "dimensions_of_bonding": 3, "is_polar": false, "nearest_neighbours_Å": {"Ag–Ge": 2.73, "Yb–Ge": 3.0}, "neighbours": {"Yb": "5 Ge at 3.00 Å, 6 Ag (2 at 3.17 and 4 at 3.36 Å) and 4 Yb at 3.68 Å", "Ag": "4 Ge (2 at 2.73 and 2 at 2.75 Å), 2 Ag at 3.03 Å and 6 Yb (2 at 3.17 and 4 at 3.36 Å)", "Ge1": "6 Ag at 2.75 Å and 3 Yb at 3.00 Å", "Ge2": "3 Ag at 2.73 Å and 6 Yb at 3.00 Å"}, "lowest_mixture_of_other_formulas": [{"formula": "YbGe", "space_group": "Cmcm", "share_of_atoms": 0.667, "formation_energy_eV_per_atom": -0.823, "structure_is_by_analogy": true}, {"formula": "Ag", "share_of_atoms": 0.333}], "energy_above_that_mixture_meV_per_atom": -18}, "measured": ["Measured at an unlisted temperature: a = 7.052 Å and c = 4.139 Å (Zeitschrift für Kristallographie 212, 58, 1997; COD 8103393). The relaxed volume is 4.0% larger. In the measured cell, the relaxed fractional coordinates put every atom within 0.03 Å of its measured place.", "The measured magnetic order is antiferromagnetic, with k = (1/3, 0, 1/3), at 0.1 K, by neutron diffraction, on single crystals (Fåk et al., arXiv:cond-mat/0410736, 2004).", "The measured Néel temperature is 0.95 ± 0.05 K, by resistivity and heat capacity, on a single crystal (Morosan et al., arXiv:cond-mat/0309327, 2003).", "The measured direction of the moments is in the basal plane, at 0.32 K, by neutron diffraction, on a single crystal (Fåk et al., arXiv:cond-mat/0410736, 2004).", "The measured Weiss temperature is −30.1 K, a mean over directions, from the magnetic susceptibility, on a single crystal (Morosan et al., arXiv:cond-mat/0309327, 2003).", "The measured effective moment of the f ion is about 4.4 μB, fitted above about 20 K, from the magnetic susceptibility, on a single crystal (Morosan et al., arXiv:cond-mat/0309327, 2003).", "A real order can be non-collinear, or repeat over a longer distance than any of the few arrangements that are calculated.", "Measured: Sommerfeld coefficient 50 mJ/(K²·mol of atoms) (ZrNiAl type, high-temperature linear coefficient, above magnetic order).", "Measured: Sommerfeld coefficient 50 mJ/(K²·mol of atoms) (ZrNiAl type, high-temperature linear coefficient, above magnetic ordering).", "Measured: band gap 0 eV (ZrNiAl type, a metal, no gap).", "Measured: density 9.801 g/cm³ (ZrNiAl type, 298 K, from lattice constants).", "Measured: density 9.801 g/cm³ (ZrNiAl type, single crystal, 298 K, from room-temperature lattice constants).", "Measured: volume 19.81 Å³/atom (diffraction)."], "structure": {"cell": {"a": 7.108, "c": 4.239}, "sites": [["Yb", "3f", 0.4215, 0, 0], ["Ag", "3g", 0.7535, 0, 0.5], ["Ge", "1a", 0, 0, 0], ["Ge", "2d", "1/3", "2/3", 0.5]], "relaxed_in": "r²SCAN", "before_relaxation": {"source": "a measured one from the Crystallography Open Database", "space_group": "P-62m", "cell": {"a": 7.052, "c": 4.139}, "sites": [["Yb", "3f", 0.4184, 0, 0], ["Ag", "3g", 0.7499, 0, 0.5], ["Ge", "1a", 0, 0, 0], ["Ge", "2d", "1/3", "2/3", 0.5]]}}, "notes_on_the_results": {"notes": ["Another structure of this formula, one built by analogy with a form of CaAgGe, in space group Pnma, lies 2 meV per atom below the crystal, which counts as a tie, and has nearly the same volume.", "The relaxed crystal is itself among the listed phases, one from the Materials Project, and the Materials Project or the COD lists a sample in its space group.", "The magnetic order is undecided, since the lowest states are too close to rank with confidence. DFT often gives a metal weak moments that the real one lacks, so this one's may not be real.", "Spin–orbit coupling's change in the states at the Fermi level is so large that it may come from a sharp peak in the density of states, and is then unreliable.", "Spin–orbit coupling takes its largest spin moment from 0.39 to 0.24 μB."]}, "run_times": {"relaxation_and_ground_state": ["Our DFT code, r²SCAN single point, 6 runs (9 atoms): from 21 s (324 k-points, light settings) to 7.1 min (576 k-points, spin-polarised) on 4 vCPUs, summing to 22 min.", "Our DFT code, r²SCAN single point, 6 runs (spin-polarised): from 1.8 min (9 atoms, 324 k-points, light settings) to 7.9 min (9 atoms, 576 k-points) on 16 vCPUs, summing to 22 min.", "Our DFT code, r²SCAN single point (18 atoms, 288 k-points, spin-polarised): 10 min on 32 vCPUs (AMD EPYC).", "Our DFT code, r²SCAN relaxation (9 atoms, 225 k-points, spin-polarised, 6 steps): 74 s on 16 vCPUs (AMD EPYC).", "Our DFT code, r²SCAN single point, with its SCF unconverged (18 atoms, 288 k-points, spin-polarised): 5.1 min on 16 vCPUs (AMD EPYC).", "Our DFT code, r²SCAN single point with band energies (9 atoms, 576 k-points, bands at 134 k-points, spin-polarised): 2.2 min on 16 vCPUs (AMD EPYC).", "Our DFT code, r²SCAN single point with density of states (9 atoms, 112 k-points, 896-point k-mesh for the density of states, spin-polarised): 32 s on 16 vCPUs (AMD EPYC).", "Our DFT code, r²SCAN+SOC single point with density of states (9 atoms, 112 k-points, 896-point k-mesh for the density of states): 3.6 min on 16 vCPUs (AMD EPYC).", "Together these used 16 vCPU-hours."]}}